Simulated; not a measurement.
{"property": "XPS core-level shifts at a defect", "host": "germanium", "formula": "Ge", "space_group": "Fd-3m", "defect": "B on a site of Ge next to S on a site of Ge", "symbol": "B_Ge–S_Ge(+1)", "charge": 1, "series": ["Core-level shifts of S in germanium", "Core-level shifts of the host's atoms around a guest on a site of Ge next to S on a site of Ge in germanium"], "method": "Every value is calculated by DFT, and not measured, in the plane-wave PAW program VASP 6.6.1. The cell has 216 sites, on the measured lattice (at 298 K, doi:10.1107/S0021889875010965), with one mean-value k-point, a cutoff of 410 eV, a finer grid for the density than usual and the PAW files B_GW, Ge_GW and S_GW. The Ge that gets a hole has Ge_d_GW instead, whose d shell is in the valence, both with the hole and without, but not in the relaxation or the table of atoms. The start is the lowest state of this charge in an earlier search of many sites, shapes and spins, in r²SCAN and HSE06. Its relaxation is in the meta-GGA r²SCAN, as a closed shell. That state's bonds, charges and core levels are used to choose at most three atoms, within 5.5 Å of the defect. On that structure, r²SCAN, the screened hybrid HSE06 and the GGA PBEsol give each one's binding energy as the difference of two total energies (ΔSCF), without and with a whole core hole. Its electron leaves the cell, the valence electrons relax, and the atoms and the other core electrons are held. The hole has no spin, and there is no spin–orbit coupling. Such an energy holds a constant of the PAW file, so only its shift is given, from a reference in the same supercell. Our own code aligns each cell with the perfect one by its far atoms' core levels, and takes out the potential of a charged defect's images, as Kumagai and Oba's point charges (Phys. Rev. B 89, 195205) in the crystal's calculated static permittivity. Bader charges are from critic2, with the smooth valence density summed in the whole density's basins, so they can differ from all-electron ones. The warm-ups start from neutral atoms' density, which in a charged cell draws a harmless warning from VASP's mixer (BRMIX).", "definitions": "A positive shift is to a higher binding energy. It's that between two peaks of one sample, with one Fermi level, in the limit of few defects. A defect that moves the Fermi level also moves all the peaks together, which isn't counted. A charged defect's own potential is counted, with no screening by free carriers or by a nearby defect of the other sign. The initial-state part is from the Kohn–Sham core level in the ground state, and the screening part is the rest, which is negative where the electrons screen the hole better than at the reference. The final state is the one that an SCF with a closed shell reached, and there are no satellites, widths or intensities. Few atoms lie beside a dilute defect, so a shift doesn't show that its peak could be seen. A small v is a vacancy.", "lab_check": "This method missed its lab check, whose mark was a mean miss of 25%. On 36 shifts of a host's atom with one or two known bonds changed, r²SCAN's mean miss was 0.63 eV, or 56% of the measured shifts' mean size (59% in HSE06 and 52% in PBEsol). Of the 34 that were measured at 0.3 eV or more, it gave 33 the right sign and 1 almost no shift, but it gave the smaller shift of Si–H in silicon the wrong sign. All are lines of O, C, Si, Ge or As, so no metal's line was checked, and none was measured at a lone defect in a bulk crystal. They are of the same bond at a surface, at an interface or in a film, where its strain, screening and charge differ. Our shift was too large in 13 of the 14 where our defect was charged (mostly O–H), and too small in 15 of the 22 where it was neutral. On 6 shifts between two forms of a guest, mostly in heavily doped or implanted samples, r²SCAN's mean miss was 2.55 eV (89%), with every sign right. Most of that miss is from two shifts in SiO₂ between forms of opposite charge, which it made about 2.5 times too large.", "known_error": "In our tests in r²SCAN, a cell about twice as large moved 35 shifts at 16 charged defects by a mean 0.02 eV (1.5% of their mean size) and at most 0.08, and 12 shifts at 6 neutral ones by a mean 0.04 eV (6%) and at most 0.15, at a deep defect in silicon. A cutoff of 600 eV with harder PAW files for the light elements moved 20 shifts by a mean 0.01 eV (0.7%). Like atoms' core levels in the perfect cells differ by up to 0.04 eV, and mostly by under 0.01, so a shift of under 0.1 eV means little. Searching 61 defects again, with three times the random moves, found a lower state at 7 of their 183 stable charges (4%).", "notes": ["With one k-point, atoms that should be alike beside a deep defect in silicon can differ in their places and shifts, and the most shifted of them is the one given. This host's narrow gap probably gives it the same error.", "In our test on one pair of gas molecules, the frozen core of this PAW file for B made the B 1s shift 7% larger than all-electron ΔSCF's in PySCF.", "In our tests on a few gas molecules, the frozen core of this PAW file for S made S 2p shifts about 6% larger than all-electron ΔSCF's in PySCF."], "lines": [{"line": "B 1s", "atom": "B1", "which": "the defect's own B", "neighbours_in_r²SCAN": "3 Ge at 2.09 Å", "Bader_charge_in_r²SCAN_e": -0.23, "against": "the line of B_Ge(-1) in the same crystal", "no_value": {"r²SCAN": "With the core hole, the far atoms feel about half of the usual charge or less, by a rough test of ours. So unless a filled defect level is only polarised, the valence band may have given the defect much of an electron, leaving a hole spread over the cell, whose energy this cell can't give."}}, {"line": "S 2p", "atom": "S2", "which": "the defect's own S", "neighbours_in_r²SCAN": "3 Ge at 2.43 Å and 1 B at 3.10 Å", "Bader_charge_in_r²SCAN_e": -0.75, "against": "the line of S_Ge(0) in the same crystal", "note": "With the hole the lowest empty level lies only 0.03 eV in PBEsol above the highest filled one, at this k-point, and the far atoms feel only part of the charge that they do of a hole in the perfect crystal (66% in PBEsol). So some charge may have fallen towards that hole, or another final state may lie close by, and this shift is less sure. With the hole in the reference the lowest empty level lies only 0.03 eV in PBEsol above the highest filled one, at this k-point. So some charge may have fallen towards that hole, or another final state may lie close by, and this shift is less sure.", "shift_eV": {"r²SCAN": 0.58, "HSE06": 0.59, "PBEsol": 0.48}, "agreement_between_methods": "The three methods agree on the sign. They span 0.11 eV, or 20% of their mean size.", "parts_in_r²SCAN_eV": {"initial_state": 0.57, "screening": 0.01}, "alignment_and_images_included_in_r²SCAN_eV": 0.12, "reference_sites_in_r²SCAN": [{"neighbours": "3 Ge at 2.38 Å", "Bader_charge_e": -0.79}]}, {"line": "Ge 2p", "atom": "Ge7", "which": "the Ge whose bonds the defect changes most, or one of several such, which is on or near a site of its own, 2.4 Å from the nearest part of the defect", "neighbours_in_r²SCAN": "1 S at 2.43 Å and 3 Ge at 2.45 to 2.47 Å", "Bader_charge_in_r²SCAN_e": 0.25, "against": "the line of Ge in the perfect crystal", "note": "With the hole the lowest empty level lies only 0.13 eV in r²SCAN and 0.04 eV in PBEsol above the highest filled one, at this k-point, and the far atoms feel only part of the charge that they do of a hole in the perfect crystal (61% in PBEsol). So some charge may have fallen towards that hole, or another final state may lie close by, and this shift is less sure.", "shift_eV": {"r²SCAN": 0.8, "HSE06": 0.86, "PBEsol": 0.67}, "agreement_between_methods": "The three methods agree on the sign. They span 0.19 eV, or 24% of their mean size.", "parts_in_r²SCAN_eV": {"initial_state": 0.75, "screening": 0.05}, "alignment_and_images_included_in_r²SCAN_eV": 0.12, "reference_sites_in_r²SCAN": [{"neighbours": "4 Ge at 2.45 Å", "Bader_charge_e": 0.0}]}], "structure_in_r²SCAN": {"shape": "One B lies 0.54 Å from a 4-fold site of Ge, with 3 Ge at 2.09 Å. One S lies on a 4-fold site of Ge, with 3 Ge at 2.43 Å and 1 B at 3.10 Å. Those two atoms are 3.10 Å apart.", "largest_force_eV_per_Å": 0.02, "triplet_above_the_closed_shell_at_this_structure_and_k_point_eV": 0.52, "references": {"B_Ge(-1)": "One B lies on a 4-fold site of Ge, with 4 Ge at 2.14 to 2.15 Å.", "S_Ge(0)": "One S lies between the sites, with 3 Ge at 2.38 Å. A 4-fold site of Ge is empty, 1.08 Å from the S."}, "primitive_cell_Å": ["0.0000 2.8289 -2.8289", "-2.8285 -2.8288 0.0000", "0.0000 2.8289 2.8289"], "supercell_matrix": [[3, 6, 3], [3, 0, 3], [3, 0, -3]], "nearest_image_Å": 17}, "run_times": ["r²SCAN relaxation in VASP, with core levels and a triplet's single point, 3 runs (216 atoms): 1,087 to 2,029 s each on 16 vCPUs (AMD EPYC).", "r²SCAN relaxation of the perfect cell in VASP, with core levels (216 atoms): 403 s on 16 vCPUs (AMD EPYC).", "r²SCAN single point in VASP, and its Bader charges in critic2, 4 runs (216 atoms): 680 to 1,095 s each on 16 vCPUs (AMD EPYC, Intel Xeon).", "r²SCAN single points without a core hole and with each, in VASP, from a semilocal warm-up, 5 runs (216 atoms): 751 to 1,285 s each on 16 vCPUs (AMD EPYC).", "HSE06 single point without a core hole, in VASP, from a semilocal warm-up, 5 runs (216 atoms): 1,335 to 2,228 s each on 16 vCPUs (AMD EPYC, Intel Xeon).", "HSE06 single point with a core hole, in VASP, from a semilocal warm-up, 4 runs (216 atoms): 1,590 to 2,113 s each on 16 vCPUs (AMD EPYC, Intel Xeon).", "PBEsol single points without a core hole and with each, in VASP, from a semilocal warm-up, 4 runs (216 atoms): 379 to 754 s each on 16 vCPUs (AMD EPYC).", "PBEsol single point without a core hole, in VASP, from a semilocal warm-up (216 atoms): 180 s on 16 vCPUs (AMD EPYC)."]}